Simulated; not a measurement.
{"molecule": "Mo(C2Me2)(CO)4", "what": "The cross section and rate for the ionisation of (2-butyne)tetracarbonylmolybdenum by electrons, with its polarisability, in the gas", "formula": "C8H6MoO4", "ligands": {"C2Me2": "2-butyne", "CO": "carbonyl"}, "about": "Each species is calculated as one molecule in vacuum, in its lowest form found. Molecules are chosen to fill series, and some have never been made.", "series": ["The ions of M(C2Me2)(CO)4, in the gas", "The ions of Mo(CO)4L (L neutral), in the gas"], "method": {"structure": "The lowest form found of the neutral, a singlet, from starts that the learned potential OrbMol-v2 proposed. It was relaxed in ωB97X-D3(BJ), in PySCF.", "cross_section": "The binary-encounter-Bethe (BEB) model of Kim and Rudd (Phys. Rev. A 50, 3954), a formula with no fitted constant, on the binding and kinetic energies of Hartree–Fock orbitals from PySCF 2.15.1. Those are in def2-TZVP. The level with the largest share (99%) of the orbital that ωB97X-D3(BJ)'s ion lacks is moved to ωB97M-V's vertical ionisation energy, as is any that lies above that, and the others keep Hartree–Fock's energies, which are often too deep. The rates depend strongly on those levels, so they're rougher than the peak. It's the total over all the ions that a collision gives, but leaves out excitation followed by autoionisation. Orbitals of like energies are listed together. Atoms beyond Ne have that basis uncontracted, and SBKJC core potentials, after Huo and Kim (Chem. Phys. Lett. 319, 576). Ionisation from those cores is left out.", "on_G₀W₀'s_levels": "The same sum, on ωB97X-D3(BJ)'s orbitals in that basis, with their binding energies from PySCF's G₀W₀ (density-fitted, by analytic continuation), and with no level moved. Each estimates a band of the photoelectron spectrum, without spin–orbit coupling, though beyond about 20 eV a real band often breaks up into satellites. Levels that DFT puts deeper than 40 eV only keep DFT's energies, and are marked so. A level's make-up is Löwdin's, in the free atoms' orbitals.", "dipole_and_polarisability": "ωB97M-V without its VV10 term, in PySCF, with all electrons in x2c-TZVPPall and diffuse functions. The polarisability is the electronic part alone, from the dipole in small static fields."}, "checks_against_measurements": ["On 1 measured peak cross section of a transition metal's compound, BEB on Hartree–Fock's levels is off by 0.30 Å² (2.0%), but that is too few to judge. BEB on G₀W₀'s levels is off by 9.7%.", "The rates, and the cross sections away from the peak, aren't checked.", "On 23 measured first photoelectron bands of transition metals' compounds (mostly closed shells), G₀W₀ is off by a mean of 0.25 eV (2.6%) and at most 0.7 eV, which passes the limit of 5% that was set beforehand. Their deeper levels aren't checked.", "On 16 measured polarisabilities (of hydrides, halides, three metallocenes and OsO4), ωB97M-V is off by a mean of 0.31 Å³ (3.6%), which passes the limit of 6% that was set beforehand, as do its trends. It had no case like this one, so this counts as unchecked."], "vertical_ionisation_energy_eV": {"ωB97M-V": 7.4, "PBE0-D3(BJ)": 7.54, "r²SCAN-D4": 7.56, "B2GP-PLYP-D3(BJ)": 7.61}, "Hartree–Fock_orbitals_[binding_eV,kinetic_eV,electrons]": [[7.9, 40.6, 2, "moved to the ionisation energy"], [9.0, 45.5, 2], [10.0, 41.7, 2], [10.7, 29.0, 2], [11.5, 39.2, 2], [15.5, 34.2, 2], [15.8, 26.1, 2], [16.0, 47.4, 2], [16.2, 28.5, 2], [16.3, 32.0, 2], [16.3, 40.4, 2], [16.9, 50.7, 8], [17.2, 50.8, 4], [17.7, 49.6, 8], [18.6, 37.5, 2], [18.9, 47.9, 2], [21.7, 69.5, 6], [22.4, 62.2, 2], [25.2, 39.8, 2], [27.3, 36.1, 2], [29.6, 41.4, 2], [40.9, 77.4, 8], [50.4, 49.1, 6], [81.6, 32.7, 2], [307.9, 436.1, 16], [561.9, 794.4, 8]], "BEB_cross_section_Å²": {"8 eV": 0.136, "10 eV": 0.753, "12 eV": 1.87, "15 eV": 3.65, "20 eV": 7.62, "30 eV": 15.2, "50 eV": 22.0, "70 eV": 24.1, "100 eV": 24.1, "200 eV": 19.9, "500 eV": 12.1, "1000 eV": 7.45}, "its_peak": {"eV": 84, "Å²": 24.3}, "BEB_rate_coefficient_for_Maxwellian_electrons_m³_per_s": {"kT = 2 eV": {"value": 1e-15, "with_the_methods'_highest_and_lowest_ionisation_energies": [9.2e-16, 1e-15]}, "kT = 3 eV": {"value": 5.9e-15, "with_the_methods'_highest_and_lowest_ionisation_energies": [5.6e-15, 5.9e-15]}, "kT = 5 eV": {"value": 3.2e-14, "with_the_methods'_highest_and_lowest_ionisation_energies": [3.1e-14, 3.2e-14]}, "kT = 10 eV": {"value": 1.6e-13, "with_the_methods'_highest_and_lowest_ionisation_energies": [1.6e-13, 1.6e-13]}}, "on_G₀W₀'s_levels": {"G₀W₀_levels_[binding_eV,kinetic_eV,electrons,make-up]": [[7.4, 44.1, 2, "45% Mo 4d, 27% C 2p"], [8.1, 47.7, 2, "66% Mo 4d, 21% O 2p"], [9.2, 44.2, 2, "51% Mo 4d, 32% C 2p"], [10.3, 31.2, 2, "79% C 2p"], [10.4, 40.4, 2, "67% C 2p"], [13.7, 49.6, 2, "32% C 2s, 30% C 2p"], [14.4, 46.7, 4, "39% C 2p"], [14.6, 34.3, 2, "54% C 2p, 26% H 1s"], [14.8, 26.8, 2, "61% C 2p, 35% H 1s"], [15.0, 35.8, 4, "52% C 2p"], [15.0, 42.6, 2, "51% C 2p"], [15.2, 51.9, 8, "60% O 2p, 32% C 2p"], [15.8, 50.7, 8, "58% O 2p, 34% C 2p"], [16.2, 49.1, 2, "36% O 2p, 32% C 2p"], [16.6, 38.5, 2, "51% C 2p"], [18.3, 68.8, 4, "50% O 2p, 20% C 2s"], [18.8, 70.5, 2, "56% O 2p, 21% O 2s"], [19.0, 59.6, 2, "34% O 2p, 27% C 2s"], [22.0, 41.0, 2, "38% C 2s, 36% C 2p"], [23.8, 37.1, 2, "53% C 2s, 26% H 1s"], [25.2, 42.0, 2, "72% C 2s"], [34.0, 78.4, 4, "57% O 2s"], [34.7, 78.8, 4, "57% O 2s"], [44.9, 49.3, 6, "96% Mo 4p", "DFT's"], [71.9, 33.0, 2, "92% Mo 4s", "DFT's"], [281.6, 435.4, 16, "99% C 1s", "DFT's"], [525.1, 793.7, 8, "100% O 1s", "DFT's"]], "BEB_cross_section_Å²": {"8 eV": 0.127, "10 eV": 1.0, "12 eV": 2.37, "15 eV": 4.42, "20 eV": 10.2, "30 eV": 19.0, "50 eV": 26.4, "70 eV": 28.4, "100 eV": 28.1, "200 eV": 23.0, "500 eV": 13.8, "1000 eV": 8.47}, "its_peak": {"eV": 80, "Å²": 28.6}, "BEB_rate_coefficient_for_Maxwellian_electrons_m³_per_s": {"kT = 2 eV": 1.3e-15, "kT = 3 eV": 7.6e-15, "kT = 5 eV": 4.1e-14, "kT = 10 eV": 2e-13}, "agreement": "Its first level, at 7.40 eV, is within 1% of ωB97M-V's vertical ionisation energy. Its peak is 17% above that on Hartree–Fock's levels, and its rate at kT = 3 eV is 28% above theirs."}, "in_ωB97M-V": {"dipole_moment_D": 3.61, "mean_polarisability_Å³": 23.3}, "atoms_in_ωB97X-D3(BJ)_Å": "Mo 0.000 0.000 0.000; C -1.267 -2.437 2.035; C -0.442 -1.810 0.966; C 0.451 -2.049 0.056; C 1.281 -3.118 -0.565; H -1.054 -1.972 3.010; H -1.073 -3.519 2.111; H -2.339 -2.286 1.833; H 2.351 -2.884 -0.461; H 1.089 -4.098 -0.099; H 1.069 -3.195 -1.642; C -1.096 1.003 -1.337; O -1.770 1.492 -2.127; C 1.092 1.536 0.663; O 1.765 2.353 1.107; C -1.398 0.614 1.367; O -2.179 0.946 2.130; C 1.399 -0.143 -1.490; O 2.183 -0.237 -2.314", "run_times": ["ωB97X-D3(BJ) relaxations of a neutral species, with its vibrations, and its single points in four functionals and with spin–orbit coupling, and its ions at that structure, its Hartree–Fock orbitals and its dipole in small fields, in PySCF (19 atoms): 1,519 s on 16 vCPUs (Intel Xeon).", "ωB97X-D3(BJ) single points of a neutral and its cation, with the neutral's Hartree–Fock orbitals and G0W0 levels, in PySCF (19 atoms): 409 s on 16 vCPUs (Intel Xeon)."]}